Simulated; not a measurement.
{"formula": "CuP4S3I", "space_group": "Cmce", "property": "effective masses", "method": {"name": "r²SCAN+rVV10 without spin–orbit coupling or phonons, as the bare bands' conductivity masses, averaged over each edge's carriers at 300 K", "program": "The DFT code and BoltzTraP2 26.3.1", "known_error": "In our tests against HSE06 with spin–orbit coupling, r²SCAN's mean masses were 8% off for the electrons of 12 semiconductors and 13% off for the holes of nine, which were mostly too light."}, "notes": ["A carrier's mass is the harmonic mean over directions.", "The distance to the next band is the least at one k-point, among the states within 0.1 eV of the edge.", "Spin–orbit coupling on its heavy atoms can change the masses markedly.", "Values are capped at 50 mₑ. A heavier mass is only rough, and the interpolation's noise can make it far too light.", "Coordinates of k are in the reciprocal axes of the conventional cell.", "The remaining notes are on the crystal's structure and ground state.", "r²SCAN binds monovalent Cu in halides too weakly against divalent Cu and the metal, by 0.3 to 0.5 eV for each Cu atom in our tests against measurement. So it makes the real CuCl, CuBr and CuI unstable, and halides with less Cu too stable.", "r²SCAN+rVV10 puts Cu's and Ag's filled d levels too high, so such a compound's gap is typically 0.6 to 1.1 eV too narrow, and can close."], "structure": {"cell": {"a": 7.797, "b": 21.595, "c": 10.322}, "sites": [["Cu", "8d", 0.1979, 0, 0], ["P", "8f", 0, 0.1228, 0.2811], ["P", "8f", 0, 0.2211, 0.5296], ["P", "16g", 0.1431, 0.0835, 0.4544], ["S", "8f", 0, 0.2179, 0.3241], ["S", "16g", 0.2072, 0.1605, 0.5673], ["I", "8f", 0, 0.0347, 0.8092]], "relaxed_in": "r²SCAN+rVV10", "starting_structure": "a calculated one from the Materials Project"}, "values": {"electron_mass_mₑ": 2.1, "electron_masses_by_direction_mₑ": {"along c": 1.4, "along a": 1.4, "along b": "over 50"}, "electron_density_of_states_mass_mₑ": 2.8, "effective_density_of_conduction_states_at_300_K_per_cm3": 1.2e+20, "conduction_bottom_at": "near k = (0, 0.57, 0)", "distance_to_the_next_conduction_band_eV": 0.23, "hole_mass_mₑ": 1.8, "hole_masses_by_direction_mₑ": {"along a": 0.98, "along b": 2.8, "along c": 3.6}, "hole_density_of_states_mass_mₑ": 1.8, "effective_density_of_valence_states_at_300_K_per_cm3": 6.2e+19, "valence_top_at": "Γ", "distance_to_the_next_valence_band_eV": 0.04}, "ground_state": {"method": "r²SCAN+rVV10", "program": "dft", "energy_above_hull_meV_per_atom": 12, "magnetic_order": "none"}, "notes_on_the_results": {"notes": ["The conduction band comes within 0.02 eV of its bottom at Γ too.", "Electrons, whose edge lies at a point near k = (0, 0.57, 0): 1.38 mₑ along c, 1.41 along a and 88 along b, with a harmonic mean of 2.08. Their band comes within 0.02 eV of that edge at Γ, where the gap counts as direct. Their density-of-states mass, with all bands and valleys, is 2.84 mₑ. At the edge's own wavevector, the next band lies 0.46 eV higher. Among the states within 0.1 eV of the edge, that vertical distance falls to about 0.23 eV."]}, "run_times": {"this_property": ["r²SCAN+rVV10 single point with band energies, 7 runs (36 atoms, 3×3×3 k-mesh): from 9 s (bands at 1 k-point) to 2.2 min (bands at 320 k-points) on 16 vCPUs (AMD EPYC), summing to 7.4 min.", "BoltzTraP2, band interpolation and Boltzmann transport (36 atoms, 8 bands, 349 irreducible k-points): 6 s on 4 vCPUs (Intel Xeon).", "Together these used 2.0 vCPU-hours."]}}